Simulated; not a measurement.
{"title": "H₂O₂ breaking the Si–Si dimer bond of (*Ge)₂(*SiH)SiH, on Si(100)-(2×1), with one H on each dimer atom", "sort": "cleavage of a dimer bond", "process": "chemical etching, by neutral molecules or atoms in a vacuum, with no ions, light or solvent", "equation": "(*Ge)₂(*SiH)SiH + H₂O₂(g) → (*Ge)₂SiH(OH) + *SiH(OH)", "notation": "A star marks an atom that is bound to the rest of the solid, a dot a dangling bond, and (g) one molecule or atom in the gas.", "surface": "Si(100)-(2×1), with one H on each dimer atom. Ge took the place of two of the Si atoms that bind the reacting atom to the solid.", "molecules": ["H₂O₂, hydrogen peroxide"], "series": [{"series": "A molecule breaks one of a surface atom's bonds (the proton's relay: none; the surface: Si(100)-(2×1), with one H on each dimer atom; the site: 1; the bond: to *SiH (a dimer bond); the atom's end groups: H; the atom's bonds to the solid: 3; the atom's replaced neighbours: 2 Ge)", "what_changes": "the etchant", "here": "H₂O₂"}, {"series": "A molecule breaks one of a surface atom's bonds (the etchant: H₂O₂; the proton's relay: none; the surface: Si(100)-(2×1), with one H on each dimer atom; the site: 1; the atom's end groups: H; the atom's bonds to the solid: 3; the atom's replaced neighbours: 2 Ge; the kind of bond: one to the solid)", "what_changes": "the bond", "here": "to *SiH (a dimer bond)"}, {"series": "A molecule breaks one of a surface atom's bonds (the etchant: H₂O₂; the proton's relay: none; the surface: Si(100)-(2×1), with one H on each dimer atom; the site: 1; the atom's end groups: H; the atom's bonds to the solid: 3; the kind of bond: one to the solid)", "what_changes": "the atom's replaced neighbours, and where an atom has unlike bonds the one that breaks", "here": "2 Ge, bond to *SiH (a dimer bond)"}], "method": {"slab": "The slab was cut from the bulk crystal, with 7 atomic layers and an H-capped back. The lowest 2 layers and their H are held. For this record DFT relaxed all but the 32 held atoms of the slab's 80 (Ge₂Si₅₄H₂₄), in a periodic cell of 10.87 by 10.87 Å at 90° (1.18 nm²) that is 25 Å high.", "dft": "Plane-wave PAW DFT, with a cutoff of 540 eV (around which the plane waves fade out), a 2×2 mesh of k-points shifted from Γ by 0.5 and 0.5 of a step, Gaussian smearing of 0.01 eV and a dipole correction. Each gas is one molecule in a box, at the same cutoff. Structures were converged on r²SCAN+rVV10's own forces, to 0.03 eV/Å unless a doubt says otherwise, by our optimiser, in which a learned potential only chooses the next point. Each energy is then a single point with a search for lower electronic states, magnetic ones included. The values in HSE06-D3(BJ), rev-vdW-DF2 and RPBE are such single points on r²SCAN+rVV10's structures, and not those methods' own minima or saddles. RPBE has no dispersion term, so can put a state that dispersion binds, as it does a large adsorbed molecule, far too high.", "search": "Paths were searched with the potential PET-MAD (PET-MAD-S 1.6, learned from r²SCAN without spin), with D3(BJ) added. From 1 choice of reacting atoms it relaxed 112 poses with the bonds half made, tried to climb from 17 of them to saddles, and drove the bonds from 26 other starts, and found 5 paths, repeats included. 2 of the lowest paths were then tried in DFT. The record gives one that runs downhill from the gas if there is one, and otherwise the lowest, preferring those without side reactions. Each saddle has a negative curvature in DFT, and was followed down on both sides. A lower path, or another reaction altogether, may exist. Any barrier between the gas and the path's start wasn't searched for in DFT. Beside those counts, a second search from 40 new starts, with another learned potential, offered DFT no further path. Paths that begin after some other reaction were refused. That was so for 3 of the first search's tries, so another reaction may come first. The lowest product was also sought by a second search, from new starts. Products with no other broken bond were also sought from every side of the bond. DFT also relaxed an adsorbed form that an earlier search had met on this surface, for this step or another. That gave the adsorbed complex. A further try sought open lines along which to lead the etchant to the bond, but none looked promising in PET-MAD, so DFT followed none.", "zero_point_terms": "They are harmonic, from the vibrations of 15 atoms at and around the reacting bonds, with all the others held.", "warnings": "The optimiser's points go through the program's interface for dynamics, which can warn of a trajectory's energy whenever the search jumps to an unrelated structure. A real change of electronic state at a given structure shows against its single point, and is then listed as a doubt."}, "known_errors": ["Where 17 saddles from the same search were set against experiments, mostly for small molecules on silicon and metals, r²SCAN+rVV10's energy from the gas was off by 0.38 eV on average (70% of their mean size), and too low in 16. Against seven measured activation energies of eliminations from silanes, halodisilanes and germanes in the gas, r²SCAN+rVV10 with zero-point terms was off by 0.18 eV on average (8%), and missed our mark on the changes between like reactions (0.28 eV off, or about 100% of their mean size). On those molecules ωB97M-V (7%) and CCSD(T) (5%) met our marks. The highest step of one atom's removal didn't predict the measured activation energies of eight whole etches of Si and SiO₂, and missed our mark. Three of those, all by halogens or their atoms, had a stage for which no path to a stable product was found, and the other five were off by 0.8 eV on average (about 80%).", "In a random 44 steps with a whole barrier, a harder search from another seed moved that by a mean 0.04 eV (3%), and lowered no highest saddle by over 0.05 eV, but in two it found only a barrier 0.3 or 0.5 eV (5 or 48%) higher. Of eight with a partial or stray path, it lowered one by 1.05 eV (75% of those barriers' mean). Of 11 with no barrier, it gave a saddle in one. ", "Energies are electronic ones, extrapolated to no smearing, with no zero-point, thermal or entropy terms and no spin–orbit coupling. They hold for this slab and coverage, and the slab's size wasn't varied for this case."], "doubts": ["In this step both of the molecule's halves form new bonds. A step in which one atom is taken and the rest escapes as a radical wasn't searched, and may be easier.", "This is the flat monohydride, whereas a wafer that was last cleaned in HF is rougher and richer in H.", "Some of these results are doubtful; see the notes after them."], "reacting_bonds": {"mechanism_searched": "The reacting Si atom gains OH, and the Si atom from which it parts gains OH.", "site_and_mechanism": "directly", "bonds_to_form": ["Si49–O81", "Si52–O82"], "bonds_to_break": ["O81–O82", "Si49–Si52"]}, "outcome": "Three saddles were found on the path. The etchant first binds elsewhere (Si51–O81), so the path includes its moves there and back.", "values": [{"quantity": "barrier, from where the etchant first binds, with further reactions", "definition": "The energy of saddle 2 less that of intermediate 1. It's the path's largest rise from a minimum to a later saddle. It isn't that of the equation as written, since other bonds have changed too (in intermediate 1, Si46–H75 formed, and Si46–Si51 and Si51–H75 parted).", "eV": {"r²SCAN+rVV10": 1.94, "HSE06-D3(BJ)": 1.96, "rev-vdW-DF2": 1.7, "RPBE": 1.74}, "agreement": "The slab's 3 methods with dispersion span 0.26 eV, or 13% of r²SCAN+rVV10's value.", "zero_point_term_to_add_eV": {"r²SCAN+rVV10": -0.06}}, {"quantity": "saddle's energy from the gas", "definition": "The energy of saddle 1 less that of the reactants apart. It's negative where the saddle lies below the gas's level.", "eV": {"r²SCAN+rVV10": 0.57, "HSE06-D3(BJ)": 1.07, "rev-vdW-DF2": 0.47, "RPBE": 1.01}, "agreement": "The slab's 3 methods with dispersion agree on the sign, and span 0.60 eV, or 105% of r²SCAN+rVV10's value. RPBE, without dispersion, has the same sign as r²SCAN+rVV10.", "zero_point_term_to_add_eV": {"r²SCAN+rVV10": -0.06}}, {"quantity": "reverse barrier, for a part of the step", "definition": "The energy of saddle 1 less that of the path's end. It's the largest such rise on the way back from the path's end.", "eV": {"r²SCAN+rVV10": 5.66, "HSE06-D3(BJ)": 5.98, "rev-vdW-DF2": 5.24, "RPBE": 5.06}, "agreement": "The slab's 3 methods with dispersion span 0.74 eV, or 13% of r²SCAN+rVV10's value.", "zero_point_term_to_add_eV": {"r²SCAN+rVV10": -0.11}}, {"quantity": "adsorption energy", "definition": "The energy of the adsorbed complex less that of the reactants apart. It's negative where the gas binds, before it reacts. Only places near the reacting sites were searched.", "eV": {"r²SCAN+rVV10": -0.31, "HSE06-D3(BJ)": -0.27, "rev-vdW-DF2": -0.27, "RPBE": 0.14}, "agreement": "The slab's 3 methods with dispersion agree on the sign, and span 0.04 eV, or 13% of r²SCAN+rVV10's value. RPBE, without dispersion, has the opposite sign to r²SCAN+rVV10.", "zero_point_term_to_add_eV": {"r²SCAN+rVV10": 0.04}}, {"quantity": "reaction energy", "definition": "The energy of the path's end less that of the reactants apart. It's negative where the step releases energy. The product is the minimum in which this path ends, and may not be the lowest.", "eV": {"r²SCAN+rVV10": -5.09, "HSE06-D3(BJ)": -4.92, "rev-vdW-DF2": -4.77, "RPBE": -4.06}, "agreement": "The slab's 3 methods with dispersion agree on the sign, and span 0.32 eV, or 6% of r²SCAN+rVV10's value. RPBE, without dispersion, has the same sign as r²SCAN+rVV10.", "zero_point_term_to_add_eV": {"r²SCAN+rVV10": 0.05}}, {"quantity": "reaction energy to the lowest product found", "definition": "The same equation's energy, to the lowest product of a separate search over sites and conformers, which a learned potential proposed and DFT relaxed. No path to that product was calculated. This case's series take this value. Its route or site: directly. In it Si49 is bonded to H73, O81, Ge48 and Ge41; Si52 is bonded to H76, O82, Si43 and Si44; O81 is bonded to H83 and Si49; O82 is bonded to H84 and Si52.", "eV": {"r²SCAN+rVV10": -5.33, "HSE06-D3(BJ)": -5.19, "rev-vdW-DF2": -5.02, "RPBE": -4.36}, "agreement": "The slab's 3 methods with dispersion agree on the sign, and span 0.31 eV, or 6% of r²SCAN+rVV10's value. RPBE, without dispersion, has the same sign as r²SCAN+rVV10."}], "notes": ["Where two minima follow each other on the path, the saddle between them wasn't located. They can differ in conformation or in bonding."], "states": {"about": "All of these are r²SCAN+rVV10's, unless a key names another method. An atom's number is its place in the cell, and a bonded neighbour is any atom within about 1.3 times the sum of the covalent radii, which at a saddle can be a mere contact. Energies count from the surface before the step, with any arriving gas far away. An imaginary wavenumber is from DFT's curvature along a direction that the optimiser's model gave, so its size is a lower limit. Stiff vibrations are the harmonic ones above 1300 cm⁻¹, of the atoms around the reacting bonds alone. Bader's charges are left out where their basins were doubtful, and on a slab with covalent bonds between like atoms, where their signs can mislead. Löwdin's are on another scale, and are too positive by the electrons that their orbitals miss, as their mean shows. Atoms' moments are Hirshfeld's. A slab's gap and edges are those of the whole thin slab at its k-points, surface states and underside included, so they aren't the material's own. Those points omit Γ, so they can overstate even the slab's gap, and serve only to compare states. Where a molecule has no bound empty level, its LUMO is a state of its box. The dipole is the whole cell's, and is positive where its positive end is on top.", "in_order": [{"state": "the surface before the step", "is": "a minimum", "lengths_Å": {"Si49–Si52": 2.4}, "stiff_vibrations_per_cm": [2155, 2158, 2164], "bonded_neighbours_Å": {"Si49": "H73 1.49, Ge48 2.39, Ge41 2.39, Si52 2.40", "Si52": "H76 1.49, Si43 2.36, Si44 2.36, Si49 2.40"}, "loewdin_charges_e": {"Si49": 0.21, "Si52": 0.15, "mean of all atoms": 0.04}, "gap_eV": {"r²SCAN+rVV10": 1.68, "HSE06-D3(BJ)": 2.11}, "band_edges_from_the_vacuum_eV": {"r²SCAN+rVV10": {"highest_filled": -5.21, "lowest_empty": -3.53}, "HSE06-D3(BJ)": {"highest_filled": -5.45, "lowest_empty": -3.34}}, "dipole_e_Å": 0.04}, {"state": "the arriving gas", "is": "a molecule of H₂O₂", "lengths_Å": {"O81–O82": 1.45}, "stiff_vibrations_per_cm": [1335, 1441, 3755, 3759], "bonded_neighbours_Å": {"O81": "H83 0.97, O82 1.45", "O82": "H84 0.97, O81 1.45"}, "loewdin_charges_e": {"O81": -0.36, "O82": -0.36, "mean of all atoms": 0.04}, "homo_lumo_gap_eV": {"r²SCAN+rVV10": 5.96, "HSE06-D3(BJ)": 7.36}}, {"state": "the adsorbed complex", "is": "a minimum off the path, the lowest that was found with the gas whole, which may lie at another site", "energy_eV": -0.31, "lengths_Å": {"O81–O82": 1.45, "H83–H77": 1.82, "H84–H80": 1.98}, "stiff_vibrations_per_cm": [1356, 1424, 2155, 2161, 2180, 3639, 3663], "bonded_neighbours_Å": {"H77": "Si53 1.50", "H80": "Si56 1.50", "O81": "H83 0.97, O82 1.45", "O82": "H84 0.97, O81 1.45", "H83": "O81 0.97", "H84": "O82 0.97"}, "loewdin_charges_e": {"H77": -0.09, "H80": -0.07, "O81": -0.34, "O82": -0.35, "H83": 0.42, "H84": 0.42, "mean of all atoms": 0.04}, "gap_eV": {"r²SCAN+rVV10": 1.67, "HSE06-D3(BJ)": 2.1}, "dipole_e_Å": -0.03}, {"state": "the path's start", "is": "a minimum", "energy_eV": -0.22, "lengths_Å": {"Si49–O81": 3.75, "Si52–O82": 3.36, "O81–O82": 1.45, "Si49–Si52": 2.4}}, {"state": "saddle 1", "is": "a saddle", "energy_eV": 0.57, "lengths_Å": {"Si49–O81": 3.0, "Si52–O82": 3.57, "O81–O82": 1.81, "Si49–Si52": 2.4}, "angles_deg": {"O82–O81–Si49": 117, "Si52–Si49–O81": 71, "O81–O82–Si52": 63, "Si49–Si52–O82": 86}, "imaginary_wavenumber_per_cm": 360, "stiff_vibrations_per_cm": [1920, 2160, 2172, 3714, 3761], "bonded_neighbours_Å": {"Si49": "H73 1.49, Ge41 2.39, Ge48 2.40, Si52 2.40", "Si52": "H76 1.49, Si44 2.35, Si43 2.37, Si49 2.40", "O81": "H83 0.97", "O82": "H84 0.97, Si51 1.89"}, "loewdin_charges_e": {"Si49": 0.26, "Si52": 0.17, "O81": -0.51, "O82": -0.5, "mean of all atoms": 0.04}, "moments_muB": {"cell": 0.0, "O81": -0.41, "Si46": 0.13}, "gap_eV": {"r²SCAN+rVV10": 0.54, "HSE06-D3(BJ)": 0.94}, "dipole_e_Å": 0.06, "other_bonds_since_the_reactants": "Si51–O82 formed"}, {"state": "intermediate 1", "is": "a minimum", "energy_eV": -4.59, "lengths_Å": {"Si49–O81": 3.51, "Si52–O82": 4.75, "O81–O82": 2.52, "Si49–Si52": 2.41}, "stiff_vibrations_per_cm": [2117, 2160, 2168, 3815, 3820], "bonded_neighbours_Å": {"Si49": "H73 1.50, Ge41 2.37, Ge48 2.40, Si52 2.41", "Si52": "H76 1.49, Si44 2.33, Si43 2.35, Si49 2.41", "O81": "H83 0.96, Si51 1.66", "O82": "H84 0.96, Si51 1.65"}, "loewdin_charges_e": {"Si49": 0.17, "Si52": 0.14, "O81": -0.75, "O82": -0.76, "mean of all atoms": 0.04}, "gap_eV": {"r²SCAN+rVV10": 1.75, "HSE06-D3(BJ)": 2.19}, "dipole_e_Å": 0.11, "other_bonds_since_the_reactants": "Si46–H75, Si51–O81 and Si51–O82 formed, and Si46–Si51 and Si51–H75 parted"}, {"state": "intermediate 2", "is": "a minimum", "energy_eV": -2.91, "lengths_Å": {"Si49–O81": 1.64, "Si52–O82": 2.87, "O81–O82": 3.28, "Si49–Si52": 2.37}, "other_bonds_since_the_reactants": "Ge48–H73 and Si51–O82 formed, and Ge48–Si49 parted"}, {"state": "saddle 2", "is": "a saddle", "energy_eV": -2.66, "lengths_Å": {"Si49–O81": 1.64, "Si52–O82": 2.07, "O81–O82": 3.22, "Si49–Si52": 2.37}, "angles_deg": {"O82–O81–Si49": 64, "Si52–Si49–O81": 109, "O81–O82–Si52": 74, "Si49–Si52–O82": 81}, "imaginary_wavenumber_per_cm": 201, "stiff_vibrations_per_cm": [1738, 2142, 2156, 3761, 3832], "bonded_neighbours_Å": {"Si49": "H73 1.64, O81 1.64, Ge41 2.37, Si52 2.37", "Si52": "H76 1.49, O82 2.07, Si43 2.35, Si49 2.37, Si44 2.48", "O81": "H83 0.96, Si49 1.64", "O82": "H84 0.97, Si51 2.06, Si52 2.07"}, "loewdin_charges_e": {"Si49": 0.82, "Si52": 0.35, "O81": -0.72, "O82": -0.76, "mean of all atoms": 0.04}, "gap_eV": {"r²SCAN+rVV10": 1.17, "HSE06-D3(BJ)": 1.6}, "dipole_e_Å": 0.18, "other_bonds_since_the_reactants": "Ge48–H73 and Si51–O82 formed, and Ge48–Si49 parted"}, {"state": "intermediate 3", "is": "a minimum", "energy_eV": -2.95, "lengths_Å": {"Si49–O81": 1.65, "Si52–O82": 1.75, "O81–O82": 3.05, "Si49–Si52": 2.4}, "other_bonds_since_the_reactants": "Ge48–H73 formed, and Ge48–Si49 parted"}, {"state": "saddle 3", "is": "a saddle", "energy_eV": -2.95, "lengths_Å": {"Si49–O81": 1.64, "Si52–O82": 1.72, "O81–O82": 2.96, "Si49–Si52": 2.46}, "angles_deg": {"O82–O81–Si49": 64, "Si52–Si49–O81": 112, "O81–O82–Si52": 90, "Si49–Si52–O82": 78}, "imaginary_wavenumber_per_cm": 50, "stiff_vibrations_per_cm": [1696, 2034, 2161, 3783, 3833], "bonded_neighbours_Å": {"Si49": "O81 1.64, H73 1.68, Ge41 2.37, Si52 2.46", "Si52": "H76 1.51, O82 1.72, Si43 2.38, Si49 2.46, Si44 2.53", "O81": "H83 0.96, Si49 1.64", "O82": "H84 0.96, Si52 1.72"}, "loewdin_charges_e": {"Si49": 0.78, "Si52": 0.57, "O81": -0.71, "O82": -0.79, "mean of all atoms": 0.04}, "gap_eV": {"r²SCAN+rVV10": 1.26, "HSE06-D3(BJ)": 1.68}, "dipole_e_Å": 0.06, "other_bonds_since_the_reactants": "Ge48–H73 formed, and Ge48–Si49 parted"}, {"state": "the path's end", "is": "a minimum", "energy_eV": -5.09, "lengths_Å": {"Si49–O81": 1.67, "Si52–O82": 1.65, "O81–O82": 2.58, "Si49–Si52": 4.21}, "stiff_vibrations_per_cm": [2130, 2138, 2152, 3794, 3850], "bonded_neighbours_Å": {"Si49": "H73 1.50, O81 1.67, Ge41 2.38, Ge48 2.39", "Si52": "H76 1.50, O82 1.65, Si43 2.33, Si44 2.36", "O81": "H83 0.96, Si49 1.67", "O82": "H84 0.96, Si52 1.65"}, "loewdin_charges_e": {"Si49": 0.78, "Si52": 0.74, "O81": -0.75, "O82": -0.75, "mean of all atoms": 0.04}, "gap_eV": {"r²SCAN+rVV10": 1.69, "HSE06-D3(BJ)": 2.12}, "dipole_e_Å": 0.25}]}, "structures": {"about": "Positions in Å of the reacting groups and the atoms that hold them, with the vacuum along +z. The minima and saddles are r²SCAN+rVV10's. The slab is periodic in its plane, so two bonded atoms may be printed a cell apart.", "the path's start": "Ge41 4.14 6.72 13.76; Si43 4.01 1.44 13.74; Si44 6.72 4.15 13.73; Ge48 1.43 4.01 13.78; Si49 3.26 4.91 15.03; Si51 2.20 0.49 14.93; Si52 4.95 3.21 14.97; H73 2.89 5.32 16.41; H76 5.40 2.81 16.34; O81 3.60 3.32 18.41; O82 2.72 2.69 17.44; H83 2.95 3.65 19.03; H84 2.97 1.76 17.54", "saddle 1": "Ge41 4.13 6.72 13.75; Si43 4.01 1.42 13.74; Si44 6.73 4.16 13.72; Ge48 1.42 4.00 13.81; Si49 3.26 4.90 15.05; Si51 2.26 0.55 15.08; Si52 4.96 3.21 14.96; H73 2.93 5.37 16.42; H76 5.41 2.80 16.32; O81 2.80 2.93 17.27; O82 2.68 1.19 16.80; H83 1.92 2.94 17.67; H84 3.56 0.93 17.10", "saddle 2": "Ge41 4.18 6.79 13.71; Si43 4.05 1.38 13.70; Si44 6.66 4.07 13.83; Ge48 1.19 3.84 13.60; Si49 3.61 5.06 15.21; Si51 2.33 0.70 15.17; Si52 4.84 3.03 15.16; H73 2.08 4.73 14.70; H76 5.62 2.73 16.40; O81 3.32 5.48 16.78; O82 3.14 2.35 16.11; H83 3.06 6.39 16.95; H84 3.14 2.35 17.07", "saddle 3": "Ge41 4.18 6.77 13.71; Si43 4.05 1.44 13.78; Si44 6.63 4.06 13.82; Ge48 1.23 3.87 13.64; Si49 3.69 5.05 15.28; Si51 2.23 0.46 14.94; Si52 4.96 2.95 15.37; H73 2.13 4.71 14.74; H76 6.13 2.38 16.13; O81 3.37 5.65 16.78; O82 3.80 2.73 16.63; H83 3.18 6.59 16.84; H84 4.10 2.23 17.40", "the path's end": "Ge41 4.13 6.77 13.76; Si43 4.05 1.34 13.69; Si44 6.75 4.12 13.75; Ge48 1.41 4.03 13.82; Si49 2.47 5.73 15.11; Si51 2.23 0.48 14.94; Si52 5.39 2.70 15.04; H73 1.41 6.78 15.16; H76 6.29 1.88 15.92; O81 2.88 5.52 16.72; O82 4.22 3.47 15.92; H83 2.45 6.14 17.31; H84 4.38 4.12 16.61"}, "notes_on_the_results": {"doubts": ["Intermediate 2 lies 1.68 eV above intermediate 1. No path up to it was converged, so a higher saddle may lie there.", "By intermediate 1, Si46–H75 formed, and Si46–Si51 and Si51–H75 parted too. The equation doesn't show that, and the energies include it.", "By intermediate 2, Ge48–Si49 parted too. The equation doesn't show that, and the energies include it.", "The single point of saddle 1, whose energy is the one used, lies 0.06 eV below the run that made its structure, so the two are probably in different electronic states."]}, "run_times": ["r²SCAN+rVV10 relaxation, with the learned potential PET-MAD choosing the steps, 13 runs (80 to 84 atoms): 36 to 193 s each on 16 vCPUs (AMD EPYC, AMD EPYC 9755, Intel Xeon).", "r²SCAN+rVV10 single point, with a search for lower electronic states, 21 runs (80 to 84 atoms): 48 to 497 s each on 16 vCPUs (AMD EPYC, AMD EPYC 9755, Intel Xeon).", "search for the step's paths with the learned potential PET-MAD and D3(BJ) (84 atoms): 6,751 s on 16 vCPUs (AMD EPYC).", "starts for a second search with the learned potential PET-MAD and D3(BJ) (84 atoms): 292 s on 8 vCPUs (AMD EPYC).", "searches for saddles and their ends with a learned potential, and not DFT (84 atoms): 377 s on one shared H100.", "r²SCAN+rVV10 relaxation of a molecule in the DFT code, with the learned potential PET-MAD choosing the steps (4 atoms): 34 s on 8 vCPUs (Intel Xeon).", "r²SCAN+rVV10 single point of a molecule in the DFT code, with a search for lower electronic states (4 atoms): 22 s on 8 vCPUs (AMD EPYC).", "r²SCAN+rVV10 search for saddles and their ends in the DFT code, with the learned potential PET-MAD choosing the steps, 2 runs (84 atoms): 4,913 to 8,698 s each on 16 vCPUs (AMD EPYC, Intel Xeon).", "search for the lowest product with the learned potential PET-MAD and D3(BJ) (84 atoms): 212 s on 16 vCPUs (Intel Xeon).", "first guesses at the step's saddles with the learned potential PET-MAD and D3(BJ) (84 atoms): 177 s on 16 vCPUs (Intel Xeon).", "relaxations with a learned potential, and not DFT (84 atoms): 54 s on one shared H100.", "checks of the proposed structures with the learned potential PET-MAD and D3(BJ) (84 atoms): 19 s on 8 vCPUs (AMD EPYC).", "rev-vdW-DF2 single point, with a search for lower electronic states, 2 runs (80 to 84 atoms): 67 to 73 s each on 16 vCPUs (Intel Xeon 6975P-C).", "RPBE single point, with a search for lower electronic states, 2 runs (80 to 84 atoms): 49 to 54 s each on 16 vCPUs (Intel Xeon, Intel Xeon 6975P-C).", "HSE06-D3(BJ) single point, with a search for lower electronic states, 2 runs (80 to 84 atoms): 472 to 640 s each on 16 vCPUs (AMD EPYC 9755).", "ωB97M-V single point, with a search for lower electronic states (84 atoms): 1,857 s on 16 vCPUs (Intel Xeon).", "rev-vdW-DF2 single point of a molecule in the DFT code, with a search for lower electronic states (4 atoms): 14 s on 8 vCPUs (AMD EPYC).", "RPBE single point of a molecule in the DFT code, with a search for lower electronic states (4 atoms): 11 s on 8 vCPUs (AMD EPYC).", "HSE06-D3(BJ) single point of a molecule in the DFT code, with a search for lower electronic states (4 atoms): 21 s on 8 vCPUs (AMD EPYC).", "rev-vdW-DF2 single points on 6 structures in the DFT code, with a search for lower electronic states (84 atoms): 593 s on 16 vCPUs (AMD EPYC 9755).", "RPBE single points on 6 structures in the DFT code, with a search for lower electronic states (84 atoms): 549 s on 16 vCPUs (AMD EPYC 9755).", "HSE06-D3(BJ) single points on 6 structures in the DFT code, with a search for lower electronic states (84 atoms): 87 s on one H100.", "r²SCAN+rVV10 force constants by finite differences in the DFT code, 7 runs (80 to 84 atoms): 541 to 1,922 s each on 16 vCPUs (AMD EPYC, AMD EPYC 9755, Intel Xeon, Intel Xeon 6975P-C, Intel Xeon Platinum 8488C).", "r²SCAN+rVV10 force constants by finite differences in the DFT code (4 atoms): 80 s on 8 vCPUs (AMD EPYC).", "search for open lines to the bond with the learned potential PET-MAD and D3(BJ) (84 atoms): 588 s on 16 vCPUs (AMD EPYC).", "search for an intact product with the learned potential PET-MAD and D3(BJ) (84 atoms): 375 s on 16 vCPUs (AMD EPYC)."]}